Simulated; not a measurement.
{"formula": "RbTlGeSeS2", "space_group": "C2/m", "property": "electric field gradients and quadrupole couplings", "method": {"name": "r²SCAN+rVV10", "program": "dft", "known_error": "In our tests on 74 crystals, 83 quadrupole couplings of various elements lay typically 10% from the measured ones, and within 25% four times in five, though small ones can be far off."}, "notes": ["The gradients are for atoms at rest. Vzz is the tensor's principal value of largest size. A coupling is the size of eQVzz/h, for the isotope's tabulated quadrupole moment Q (Stone, IAEA, INDC(NDS)-0833, 2021). A site's number counts its element's sites in the structure's order.", "Spin–orbit coupling is left out, which can move the gradients at and beside Tl. In our tests it moved some heavy elements' by next to nothing, and Bi's in Bi₂Se₃ by over half.", "We haven't compared a gradient at Tl with measurement, so the known error doesn't cover it.", "The remaining notes are on the crystal's structure and ground state.", "The gap in r²SCAN+rVV10 is typically 20 to 30% too narrow, by our tests."], "caution": "Some of these results are doubtful; see the notes after them.", "structure": {"cell": {"a": 13.052, "b": 6.784, "c": 9.639, "beta": 124.85}, "sites": [["Rb", "4i", 0.216, 0, 0.8412], ["Tl", "4i", 0.4038, 0, 0.6113], ["Ge", "4i", 0.116, 0, 0.1867], ["Se", "4i", 0.106, 0, 0.4176], ["S", "4g", 0, 0.2468, 0], ["S", "4i", 0.3036, 0, 0.245]], "relaxed_in": "r²SCAN+rVV10", "starting_structure": "a calculated one from the Open Quantum Materials Database"}, "values": {"sites": {"Rb": {"Vzz_1e21_V_per_m2": 2.77, "asymmetry": 0.41, "Vzz_axis": "at 48° to its shortest bond (to S)", "isotope": "87Rb", "quadrupole_coupling_size_MHz": 8.93, "highest_NQR_line_MHz": 4.59}, "Tl": {"Vzz_1e21_V_per_m2": -7.48, "asymmetry": 0.46}, "Ge": {"Vzz_1e21_V_per_m2": 6.84, "asymmetry": 0.94, "isotope": "73Ge", "quadrupole_coupling_size_MHz": 32.4, "highest_NQR_line_MHz": 4.99}, "Se": {"Vzz_1e21_V_per_m2": 34.1, "asymmetry": 0.11}, "S1": {"Vzz_1e21_V_per_m2": -14.1, "asymmetry": 0.62, "isotope": "33S", "quadrupole_coupling_size_MHz": 23.7, "highest_NQR_line_MHz": 12.6}, "S2": {"Vzz_1e21_V_per_m2": 15.4, "asymmetry": 0.22, "isotope": "33S", "quadrupole_coupling_size_MHz": 25.8, "highest_NQR_line_MHz": 13.0}}}, "ground_state": {"method": "r²SCAN+rVV10", "program": "dft", "energy_above_hull_meV_per_atom": 0, "magnetic_order": "none"}, "notes_on_the_results": {"notes": ["Where the asymmetry is near 1, Vzz's sign and axis say little."]}, "run_times": {"this_property": ["r²SCAN+rVV10 single point with electric field gradients (12 atoms, 120 k-points): 17 s on 16 vCPUs (Intel Xeon)."]}}